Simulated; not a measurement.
{"formula": "TiPd3", "space_group": "P6_3/mmc", "property": "relaxed structure and ground state", "method": {"name": "PBEsol", "program": "VASP 6.6.1", "in_general": "The crystal is relaxed with density functional theory in VASP, a plane-wave PAW code, using PBEsol, a GGA functional, with spin. DFT starts from a learned potential's guess (PET-MAD or PET-OMat) where that lies near the starting structure, and from the starting structure too where the guess goes far. A few collinear magnetic orders are tried wherever a moment survives, and the relaxation keeps the starting symmetry unless such an order lowers it. All this is at 0 K, for perfectly ordered crystals, without zero-point energy, spin–orbit coupling, a Hubbard U or long-range dispersion forces. VASP gives the energies, forces and stresses, and our own optimiser moves the atoms and the cell, with the stress corrected for the finite cutoff."}, "structure": {"cell": {"a": 5.47, "c": 8.933}, "sites": [["Ti", "2a", 0, 0, 0], ["Ti", "2c", "1/3", "2/3", 0.25], ["Pd", "6g", 0.5, 0, 0], ["Pd", "6h", 0.8333, 0.6666, 0.25]], "relaxed_in": "PBEsol", "starting_structure": "a calculated one from the Materials Project", "before_relaxation": {"space_group": "P6_3/mmc", "cell": {"a": 5.514, "c": 8.99}, "sites": [["Ti", "2a", 0, 0, 0], ["Ti", "2c", "1/3", "2/3", 0.25], ["Pd", "6g", 0.5, 0, 0], ["Pd", "6h", 0.8335, 0.667, 0.25]]}}, "values": {"volume_Å3_per_atom": 14.47, "density_g_per_cm3": 10.53, "formation_energy_eV_per_atom": -0.688, "band_gap_eV": 0.0, "magnetic_order": "none"}, "notes_on_the_results": {"notes": ["Relaxed TiPd₃: space group P6_3/mmc, 16 atoms in the primitive cell, 14.47 Å³ per atom, 10.53 g/cm³", "Neighbours: Ti1 has 12 Pd at 2.74 Å [cuboctahedron]. Ti2 has 12 Pd at 2.74 Å [anticuboctahedron]. Pd1 has 8 Pd at 2.74 Å and 4 Ti at 2.74 Å [cuboctahedron]. Pd2 has 8 Pd (2 at 2.73 and 6 at 2.74 Å) and 4 Ti at 2.74 Å [anticuboctahedron]. The shortest Ti–Ti distance is 3.87 Å.", "Formation energy: −0.688 eV per atom, from ω-Ti (space group P6/mmm; PBEsol puts this form 14 meV per atom lower than hcp Ti) and fcc Pd (space group Fm-3m, ferromagnetic in PBEsol, unlike the real metal).", "Magnetism: no moments. No lower state came from starting with parallel spins.", "Band gap (PBEsol): none, so it is a metal. The density of states at the Fermi level, averaged over about 0.1 eV, is 0.31 per eV per atom."]}, "run_times": {"this_calculation": ["VASP, PBEsol single point, 4 runs (16 atoms): from 2.3 min (32 k-points, spin-polarised, light settings) to 4.0 min (144 k-points, spin-polarised, light settings) on 32 vCPUs (AMD EPYC), summing to 13 min.", "The learned potential PET-OMat, finite-difference Hessian to precondition DFT's relaxation, 2 runs (16 atoms): 9 s each on 4 vCPUs (AMD EPYC).", "VASP, PBEsol relaxation, 2 runs (16 atoms): 4.4 min (320 k-points, 3 steps) and 7.5 min (144 k-points, 4 steps) on 32 vCPUs.", "VASP, PBEsol single point with band energies (16 atoms, 245 k-points, bands at 64 k-points): 3.0 min on 32 vCPUs (Intel Xeon).", "Together these used 15 vCPU-hours."]}}